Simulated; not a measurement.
{"formula": "MgPtSe2", "space_group": "Immm", "property": "relaxed structure and formation energy", "method": {"name": "r²SCAN+rVV10", "program": "our DFT code", "known_error": "On layered crystals in our tests, it missed measured formation enthalpies by 0.08 eV per atom and volumes by 1.9% on average. Its competing phases and elements may have used any of our builds. Put on one zero, their energies agreed within 0.13 meV per atom in nine of ten, but about one magnetic run in fifty ended in another state."}, "notes": ["A learned potential took the relaxation's first steps, and DFT finished it. No distortion of lower symmetry was looked for, except any that an order of spins or orbitals brings, so the crystal may be unstable against one.", "The values with spin–orbit coupling rest on a further run, with no atom moved. All the others leave it out. In our tests on six compounds, our DFT code and VASP differed by 0.01 eV per atom on average in the coupling's effect on the formation energy.", "The hull is built from a list of measured and predicted phases of these elements, in the same method. Most of those were relaxed by a learned potential and then loosely by DFT, which in a few left the potential's cell as it was.", "In our tests the cohesive energies of 22 transition metals missed by 0.4 eV per atom on average, and a compound carries its elements' errors in proportion.", "The formation energy is relative to hcp Mg, fcc Pt and trigonal Se.", "Our list of phases has no other structure of this formula, so none was compared."], "caution": "Some of these results are doubtful; see the notes after them.", "values": {"formation_energy_eV_per_atom": -0.759, "energy_above_hull_meV_per_atom": 168, "cohesive_energy_eV_per_atom": 4.09, "band_gap_eV": 0.0, "states_at_fermi_level_per_eV_per_atom": 0.06, "unenhanced_sommerfeld_coefficient_mJ_per_K2_per_mol_of_atoms": 0.13, "density_g_per_cm3": 6.94, "volume_Å3_per_atom": 22.56, "magnetic_order": "none", "formation_energy_with_spin_orbit_eV_per_atom": -0.743, "band_gap_with_spin_orbit_eV": 0.0, "states_at_fermi_level_with_spin_orbit_per_eV_per_atom": 0.07, "dimensions_of_bonding": 2, "is_polar": false, "nearest_neighbours_Å": {"Pt–Se": 2.51, "Mg–Se": 2.69}, "neighbours": {"Mg": "4 Se at 2.69 Å and 4 Pt at 2.82 Å", "Pt": "4 Se at 2.51 Å and 4 Mg at 2.82 Å", "Se": "2 Pt at 2.51 Å and 2 Mg at 2.69 Å"}, "shortest_distances_of_other_pairs_Å": {"Mg–Mg": 3.74, "Pt–Pt": 3.74}, "lowest_mixture_of_other_formulas": [{"formula": "MgSe", "space_group": "Fm-3m", "share_of_atoms": 0.5, "formation_energy_eV_per_atom": -1.473, "structure_is_from": "the Materials Project"}, {"formula": "Pt5Se4", "space_group": "P2_1/c", "share_of_atoms": 0.375, "formation_energy_eV_per_atom": -0.362, "structure_is_from": "the Materials Project"}, {"formula": "PtSe2", "space_group": "P-3m1", "share_of_atoms": 0.125, "formation_energy_eV_per_atom": -0.443, "structure_is_from": "the Materials Project"}], "energy_above_that_mixture_meV_per_atom": 168}, "structure": {"cell": {"a": 3.737, "b": 4.222, "c": 11.44}, "sites": [["Mg", "2a", 0, 0, 0], ["Pt", "2c", 0.5, 0.5, 0], ["Se", "4j", 0.5, 0, 0.3541]], "relaxed_in": "r²SCAN+rVV10", "before_relaxation": {"source": "a calculated one from the Alexandria database", "space_group": "Immm", "cell": {"a": 3.775, "b": 4.279, "c": 12.38}, "sites": [["Mg", "2a", 0, 0, 0], ["Pt", "2c", 0.5, 0.5, 0], ["Se", "4j", 0.5, 0, 0.3642]]}}, "notes_on_the_results": {"notes": ["The states at the Fermi level are averaged over about 0.1 eV. Its bands overlap so little that this average may be what gives it most of them, so they and the Sommerfeld coefficient are only rough.", "Through its 4 Se, Mg shares edges with 2 Mg and 4 Pt. Through its 4 Se, Pt shares edges with 4 Mg and 2 Pt.", "The strongest bonds, judged by their lengths, form layers, and the shortest contact between those is Se–Se at 3.69 Å.", "No lower state came from starting with parallel spins.", "It has no gap, as the valence and conduction bands overlap, by at least 0.20 eV.", "With spin–orbit coupling it has no gap, as the valence and conduction bands overlap by at least 0.26 eV. Without it there is none, as they overlap by at least 0.20 eV. The two overlaps come from different k-points, so a change in them needn't all be the coupling's.", "Its bands, in r²SCAN+rVV10, touch or overlap only slightly, and that functional can close a real gap."]}, "run_times": {"relaxation_and_ground_state": ["The learned potential PET-MAD, first guess at the structure, which DFT may not use (4 atoms): 12 s on 4 vCPUs (AMD EPYC).", "Our DFT code, r²SCAN+rVV10 single point, 4 runs (4 atoms): from 7 s (392 k-points, light settings) to 9 s (392 k-points, spin-polarised, light settings) on 4 vCPUs (AMD EPYC), summing to 32 s.", "Our DFT code, r²SCAN+rVV10 relaxation (4 atoms, 400 k-points, 8 steps): 20 s on 4 vCPUs (AMD EPYC).", "Our DFT code, r²SCAN+rVV10 relaxation (4 atoms, 2,560 k-points, 5 steps): 14 s on 16 vCPUs (AMD EPYC).", "Our DFT code, r²SCAN+rVV10 single point with band energies, 2 runs (4 atoms, 480 k-points): 6 s (bands at 363 k-points) and 12 s (bands at 1,336 k-points) on 16 vCPUs (AMD EPYC).", "Our DFT code, r²SCAN+rVV10 single point with band energies (4 atoms, 480 k-points, bands at 24 k-points): 9 s on 4 vCPUs (AMD EPYC).", "Our DFT code, r²SCAN+rVV10 single point with density of states (4 atoms, 1,728 k-points): 8 s on 16 vCPUs (AMD EPYC).", "Our DFT code, r²SCAN+rVV10+SOC single point with density of states (4 atoms, 1,728 k-points): 28 s on 16 vCPUs (AMD EPYC).", "Our DFT code, r²SCAN+rVV10+SOC single point with band energies (4 atoms, 1,728 k-points, bands at 11 k-points): 28 s on 16 vCPUs (Intel Xeon).", "Together these used 30 vCPU-minutes."]}}